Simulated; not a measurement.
{"formula": "ErIrGe2", "space_group": "Immm", "property": "orbital make-up of the electronic states", "method": {"name": "r²SCAN, with Löwdin's projections of the states", "program": "our DFT code", "known_error": "In our tests on 61 crystals, our DFT code and VASP agreed within 0.05 eV on a centre and 1 point on a share nine times in ten, but another choice of orbitals often changes a share by 10 to 60% of itself, and typically moves a centre by 0.1 eV, or by 0.3 for an early metal's d and 0.7 for a metal's p."}, "notes": ["Our DFT code projects the states on free atoms' orbitals, made orthogonal by Löwdin's method, and our own script averages over energy, so counts and shares are approximate.", "A shell's centre is the mean energy of the middle 80% of its filled states, over all its element's atoms, and its marks are the means around their 10% and 90% points. Its count includes its share of the bonds, so a formally empty shell has one too.", "Energies are from the Fermi level, and states are counted down to −12 eV, or −17 for Er 5d, Ge 4s and Ge 4p. A shell may have gaps between its marks, so its centre is a mean and needn't be a level. Weight in a distant band can pull a mark far out, and the centre too.", "Densities of states are of both spins, and are converged to about 5%, except beside narrow peaks and in dips. Those at the Fermi level are averaged over about 0.1 eV, so beside a steep edge they take in its tail.", "The rest of the states lies in shells that aren't named, such as most elements' outer s, or in no orbital, as between the atoms. Most metals' empty p shells aren't projected on, so their neighbours' counts and shares take in part of that weight.", "The d shell of Er is wide enough to take in part of the neighbours' states, so its weight in the filled states and at the Fermi level can be too high.", "These states are calculated without spin–orbit coupling, which would split Ir 5d.", "The remaining notes are on the crystal's structure and ground state.", "Er is calculated as trivalent, with its 4f electrons held in the core, so their moment and levels are left out. Its PAW file is pslibrary's, regenerated with an added f projector that was set by agreement with VASP.", "The ground state's values with spin–orbit coupling are our DFT code's without it, plus the changes that VASP finds in r²SCAN, since our DFT code can't add it with our PAW files that hold 4f electrons in the core."], "values": {"filled_shells": {"Er 5d": {"electrons_per_atom": 2.1, "centre_eV": -3.03, "lower_mark_eV": -8.8, "upper_mark_eV": -0.6}, "Ir 5d": {"electrons_per_atom": 8.1, "centre_eV": -3.25, "lower_mark_eV": -5.5, "upper_mark_eV": -1.4}, "Ge 4s": {"electrons_per_atom": 1.4, "centre_eV": -9.16, "lower_mark_eV": -11.3, "upper_mark_eV": -3.8}, "Ge 4p": {"electrons_per_atom": 2.8, "centre_eV": -3.62, "lower_mark_eV": -7.3, "upper_mark_eV": -0.9}}, "states_at_the_fermi_level_per_eV_per_atom": 0.29, "mean_states_per_eV_per_atom_in_ranges_from_the_fermi_level": {"−1.5 to 0 eV": 0.5, "−0.3 to 0 eV": 0.31, "0 to 0.3 eV": 0.3, "0 to 1.5 eV": 0.27}, "shares_at_the_fermi_level_percent": {"Er 5d": 32, "Ge 4p": 31, "Ir 5d": 26, "Ge 4s": 4, "the rest": 7}, "states_at_the_fermi_level_per_eV_per_atom_of_its_element": {"Er 5d": 0.37, "Ir 5d": 0.3, "Ge 4s": 0.021, "Ge 4p": 0.18}}, "structure": {"cell": {"a": 4.221, "b": 8.801, "c": 16.029}, "sites": [["Er", "4g", 0, 0.2394, 0], ["Er", "4i", 0, 0, 0.2052], ["Ir", "8l", 0, 0.249, 0.3552], ["Ge", "4i", 0, 0, 0.423], ["Ge", "4j", 0.5, 0, 0.0763], ["Ge", "8l", 0, 0.3467, 0.2019]], "relaxed_in": "r²SCAN", "starting_structure": "a measured one from the Crystallography Open Database"}, "ground_state": {"method": "r²SCAN", "program": "our DFT code", "energy_above_hull_meV_per_atom": 0, "magnetic_order_without_4f_moments": "none"}, "notes_on_the_results": {"notes": ["Within 1.5 eV of the Fermi level the density of states, per eV and atom and averaged over about 0.1 eV, is highest (0.68) at −0.95 eV. Within 1.5 eV of the Fermi level it is lowest (0.18) at +1.40 eV."]}, "run_times": {"this_property": ["Our DFT code, r²SCAN single point with density of states (16 atoms, 9×9×9 k-mesh, 16×16×16 k-mesh for the density of states): 2.7 min on 16 vCPUs (AMD EPYC)."]}}